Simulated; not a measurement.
{"fragment": "Mo(NH3)(PF3)4", "formula": "MoP4H3NF12", "face": "β-Mo₂N(001)", "about": "Part of a network of reactions for the thermal atomic layer deposition of Mo2N on itself. The slab was cut from the crystal at rev-vdW-DF2's lattice (a = 4.244, c = 7.987 Å), and is 10.3 Å thick, with its lowest 67% of atoms held and Mo and N outermost. In rev-vdW-DF2 it had the lowest surface energy of 12 endings with the film's own formula, of 8 low-index faces that aren't polar, each in its smallest cell. In rev-vdW-DF2's tests of this slab with Cl, CO and an adatom, a finer k-mesh than the energies' moved an energy of adsorption by up to 0.03 eV (1.3%), a wider cell (where the site was the same) by 0.01 eV (0.4%), and more held layers by 0.01 eV (0.6%), where the percentages are of those energies' mean size. In rev-vdW-DF2 3.5% of the bulk crystal's phonon modes are imaginary, down to 125i cm⁻¹, so it may distort, though this slab didn't. By that functional's static energies this ending would take up more N wherever the film is stable, so a lone fragment here binds to a face that would probably be partly covered. Vibrations are taken on a rigid slab, so by the reduced mass the stretch of a bond to one of its N, other than H's, can be a quarter or more too low. The film is taken to be this form of the crystal, though it may grow in another, or be amorphous.", "method": "Plane-wave PAW DFT. rev-vdW-DF2 made the structures and vibrations, from starts that learned potentials proposed, and r²SCAN+rVV10, optB88-vdW and RPBE are single points on those structures. optB88-vdW is close kin to rev-vdW-DF2, so their agreement shows little, and RPBE has no dispersion, so it binds large fragments too weakly. A star marks what is adsorbed. Each fragment is alone in its cell on a clean face, where a film that grows is crowded and rough. Energies are electronic, with no zero-point energy unless they say so. The slab is Mo108N54, with its lowest 108 atoms held, in a cell of 1.62 nm² by 30 Å, with a dipole correction. Its k-mesh is 2×2 shifted for structures and 2×2 shifted for energies, which are extrapolated from a Gaussian smearing of 0.2 eV. Each energy had a search for lower electronic states. rev-vdW-DF2's also tested for a magnet, and the other methods have spin only where it found one. Free molecules and solids were relaxed in rev-vdW-DF2 too, in cells and meshes of their own, and each method has one cutoff for them and the slab. Atoms count as bonded within 1.22 times the sum of their covalent radii plus 0.1 Å, and hollows of different stacking aren't told apart. Wavenumbers are with the slab held still, so by the reduced mass the stretch of a bond to one of its atoms is too low, by up to about half where that atom is much the lighter.", "search": "The learned potential PET-MAD relaxed 112 starts, which were made by docking it at random sites. It then tried 96 changes to the lowest. Another learned potential relaxed 144 more starts. DFT relaxed 4 of the proposed structures.", "known_errors": ["Against 9 binding energies of H, O and small molecules on Ru, Rh and Ir, derived from measurements, the mean absolute error was 0.33 eV (29% of the mean size) in rev-vdW-DF2, 0.49 (43%) in r²SCAN+rVV10, 0.33 (29%) in optB88-vdW and 0.29 (25%) in RPBE. In rev-vdW-DF2, all of them were too strong. RPBE's error is mostly that of NH₃ and two alkanes, which it binds too weakly or not at all. In rev-vdW-DF2, 7 differences between them of over 0.2 eV (0.61 on average) were 25% off, and 100% had the right sign. So rev-vdW-DF2 missed our pass mark (0.2 eV and 25%, with differences under 50% off and 85% right in sign). Trends between faces are barely tested. No measured case had a halogen, a precursor or a large ligand, or was on Mo or a compound.", "In all 26 whole reactions that were checked against tabulated enthalpies (of metal halides, carbonyls and RuO₄), all four methods put the way from the gaseous precursor to the film too far uphill, by a mean 1.6 to 1.9 eV a molecule (47% to 57% of the mean size). Their spread doesn't show this error, and how it's shared among the steps is unknown.", "A random 75 early fragments were searched again, about three times as hard and from another seed. In rev-vdW-DF2 that found a state over 0.1 eV lower (3% of a mean formation energy) in 6 of them, by at most 0.8 eV. The larger ones among them had had about 50 to 65 starts on PET-MAD, where later ones have 112."], "first_starts_that_became_something_else_on_PET-MAD": {"Mo(NH3)(PF2)2(PF3)2* + 2 F*": 16, "Mo(NH3)(PF2)(PF3)3* + F*": 11, "Mo(NH3)(PF2)2(PF)(PF3)* + 4 F*": 6, "Mo(NH3)(PF2)(PF)F(PF3)2* + 2 F*": 6, "others": 61}, "formation_energy_eV": {"reaction": "Mo(solid) + 12 HF(g) + 4 PH3(g) + NH3(g) → Mo(NH3)(PF3)4* + 12 H2(g)", "rev-vdW-DF2": -9.68, "r²SCAN+rVV10": -11.08, "optB88-vdW": -10.56, "RPBE": -5.15, "range": "5.93 eV, 65% of their mean size (1.40 eV without RPBE)", "signs": "agree"}, "in_rev-vdW-DF2": {"bonded": "Mo to 2 Mo; F to 1 Mo (×3)", "bonds_to_the_slab_Å": {"Mo1–Mo(s)": [3.23, 3.38], "F5–Mo(s)": [2.26], "F8–Mo(s)": [2.28], "F17–Mo(s)": [2.25]}, "own_bonds_Å": {"Mo1–P3": 2.27, "F2–P3": 1.61, "P3–F4": 1.6, "P3–F5": 1.72, "Mo1–P7": 2.32, "F6–P7": 1.6, "P7–F8": 1.68, "P7–F9": 1.61, "Mo1–P11": 2.3, "F10–P11": 1.58, "P11–F12": 1.6, "P11–F13": 1.58, "Mo1–P15": 2.32, "F14–P15": 1.6, "P15–F16": 1.58, "P15–F17": 1.7, "Mo1–N18": 2.34}, "bader_charge_e": -0.84, "bader_charges_e": {"Mo1": 0.62, "F2": -0.82, "P3": 1.87, "F4": -0.79, "F5": -0.79, "F6": -0.79, "P7": 1.95, "F8": -0.8, "F9": -0.82, "F10": -0.79, "P11": 2.22, "F12": -0.79, "F13": -0.78, "F14": -0.79, "P15": 1.99, "F16": -0.79, "F17": -0.81, "N18": -1.06}, "work_function_eV": {"clean": 4.16, "with_it": 4.64}, "d_band_centre_of_the_bonded_atoms_when_clean_eV": -0.32, "largest_move_of_a_slab_atom_Å": 0.19, "wavenumbers_cm-1": "22 24 29 40 45 60 71 76 85 92 95 99 119 133 140 147 152 184 193 201 206 213 219 220 226 228 231 273 291 306 317 331 339 350 363 368 376 405 406 477 480 493 499 511 523 575 626 649 720 733 752 758 763 784 805 829 854 1221 1589 1603 3304 3392 3422", "poses_and_their_eV_above_it_on_the_structures_mesh": [["Mo to 2 Mo; F to 1 Mo (×3)", 0.0], ["Mo to 2 Mo; F to 1 Mo (×4)", 0.2]], "structure_Å": "Mo1 0.00 0.00 2.71; F2 -3.15 -1.48 2.51; P3 -2.26 -0.16 2.79; F4 -3.03 0.16 4.15; F5 -3.34 0.90 1.98; F6 -0.55 3.04 4.08; P7 -0.10 2.32 2.72; F8 -1.20 3.28 1.90; F9 1.20 3.26 2.56; F10 -0.62 -1.26 5.81; P11 -0.10 0.00 5.01; F12 1.30 0.16 5.79; F13 -0.89 1.07 5.86; F14 1.53 -2.68 4.00; P15 0.32 -2.27 3.04; F16 -0.80 -3.17 3.69; F17 0.75 -3.51 1.96; N18 2.31 0.25 2.99; H19 2.84 -0.62 2.85; H20 2.56 0.59 3.92; H21 2.69 0.91 2.30; Mo(s) -1.31 -0.86 -0.29; Mo(s) 0.75 1.18 -0.20; Mo(s) -3.56 1.20 -0.24; Mo(s) -1.37 3.36 -0.37; Mo(s) 0.74 -3.06 -0.25"}, "doubts": ["Some of these results are doubtful; see the notes after them."], "notes_on_the_results": {"doubts": ["In DFT 2 of its 4 starts didn't stay whole, and the lowest of those became Mo(NH3)(PF2)(PF)(PF3)2* + 3 F*, so this minimum may be a high and short-lived one, whose energy is no guide to how strongly the face binds it."]}, "run_times": ["a search for a fragment's poses with the learned potential PET-MAD (183 atoms): 3,730 s on 16 vCPUs (AMD EPYC).", "relaxations with a learned potential, and not DFT (183 atoms): 51 s on one shared H100.", "rev-vdW-DF2 relaxation of a slab, 5 runs (162 to 183 atoms): 446 to 2,228 s each on 16 vCPUs (AMD EPYC, Intel Xeon).", "rev-vdW-DF2 single point on a slab, with a search for lower electronic states, 3 runs (162 to 183 atoms): 199 to 1,107 s each on 16 vCPUs (AMD EPYC, Intel Xeon).", "r²SCAN+rVV10 single point on a slab, with a search for lower electronic states, 2 runs (162 to 183 atoms): 498 to 519 s each on 16 vCPUs (AMD EPYC, Intel Xeon).", "optB88-vdW single point on a slab, with a search for lower electronic states, 2 runs (162 to 183 atoms): 94 to 121 s each on 16 vCPUs (AMD EPYC).", "RPBE single point on a slab, with a search for lower electronic states, 2 runs (162 to 183 atoms): 101 to 113 s each on 16 vCPUs (Intel Xeon).", "rev-vdW-DF2 force constants of an adsorbate by finite differences in the DFT code, 4 runs (183 atoms): 1,535 to 5,929 s each on 16 vCPUs (AMD EPYC, Intel Xeon)."]}